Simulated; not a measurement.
{"formula": "RbVO(P2O7)", "space_group": "P2_1/c", "property": "point defect", "of": {"defect": "W on V's site"}, "method": {"name": "r²SCAN supercell at one k-point, searched from several starting structures in PBEsol, corrected for its size, and set against HSE06's band edges", "program": "VASP 6.6.1, with our DFT code for the band edges and the permittivity, and pydefect 0.10.1 for the correction"}, "notes": ["Charges from +1 to −1 were calculated, in a supercell of 96 atoms whose images lie 9.4 Å apart. There, at one mean-value k-point, away from Γ, VASP relaxed ten defect structures with PBEsol, and then, with r²SCAN, the best at each charge that the defect held. A relaxation stops, often at its first step in the second functional, once it is predicted to gain under 4 meV more in the first or 8 meV in the second, and that gain is counted. One that runs out of steps may have up to 50 meV left. The size correction (after Kumagai and Oba) uses a static permittivity of 5.5 to 11.6 by axis.", "Only the nearest neighbours are listed, so longer bonds may be left out.", "Spin–orbit coupling is left out, though it is strong in the 5d shell of W, so any level or spin that involves that shell is less sure.", "The remaining notes are on the crystal's structure and ground state.", "In our tests on thirteen oxides of pentavalent V, the gap in r²SCAN was from 13% narrower than the measured one to 30% wider, and more often wider."], "caution": "Some of these results are doubtful; see the notes after them.", "values": {"stable_charges": null, "transition_levels": null, "formation_energy_with_fermi_level_at_valence_band_top_eV": null, "formation_energy_with_fermi_level_in_mid_gap_eV": null}, "structure": {"cell": {"a": 4.694, "b": 9.078, "c": 16.617, "beta": 91.62}, "sites": [["Rb", "4e", 0.1487, 0.1654, 0.4187], ["V", "4e", 0.1033, 0.0851, 0.1656], ["P", "4e", 0.3515, 0.0879, 0.7416], ["P", "4e", 0.4077, 0.7043, 0.9002], ["O", "4e", 0.0356, 0.0229, 0.8981], ["O", "4e", 0.0958, -0.0185, 0.7415], ["O", "4e", 0.1615, 0.739, 0.3459], ["O", "4e", 0.2846, 0.253, 0.2554], ["O", "4e", 0.3501, 0.1825, 0.0922], ["O", "4e", 0.3201, 0.6427, 0.9781], ["O", "4e", 0.4141, 0.5335, 0.7003], ["O", "4e", 0.4647, 0.0686, 0.6516]], "relaxed_in": "r²SCAN", "starting_structure": "a measured one from the Crystallography Open Database"}, "ground_state": {"method": "r²SCAN", "program": "our DFT code", "energy_above_hull_meV_per_atom": 0, "magnetic_order": "none"}, "notes_on_the_results": {"notes": ["The band edges are HSE06's, by our DFT code, 3.5 eV apart. Aligned by the mean electrostatic potential, HSE06's valence-band top lies 0.79 eV below r²SCAN's, and its conduction-band bottom 0.54 eV above r²SCAN's, whose gap is 2.16 eV with the supercell's settings. Unless it is said below, a deep level stays put while those edges move, so its depth changes by that edge's shift.", "The defect's levels aren't settled, since at a charge of 0 and −1 a run didn't finish or didn't settle.", "The study goes on without counting those runs of the defect, so none of the numbers below is settled. That leaves no calculated state at a charge of −1, though one there may be stable. It may lie far lower, so any formation energy below may be far too high, and any charge beyond those that were calculated is a guess. As the Fermi level rises through the gap, the defect's charge goes from +1 to 0. (+1/0) lies 1.92 eV above the valence-band top and 1.57 eV below the conduction-band bottom: its electron traps itself on a single V (one with 6 O neighbours). That comes from the closed shell's own orbital, counted from the band edge, which avoids the self-interaction that spreads such a carrier. This level moves with that edge, so HSE06's shift is no part of its depth.", "At a charge of +1, it has 5 O at 1.70 to 1.95 Å, where V had 5 O at 1.57 to 1.92 Å. At a charge of 0 the defect has the trapped electron. 84% of its orbital is on one V. The V's 6 bonds to O, of 1.59 to 2.23 Å, lengthen by between 0.00 and 0.07 Å.", "Formation energy, not settled: −0.61 eV with the Fermi level in mid-gap (−2.36 eV at the valence-band top and −0.44 eV at the conduction-band bottom), under the conditions of growth that favour the defect most, with chemical potentials, counted from the elements at 0 K, of −5.40 eV for W and −5.93 eV for V, in equilibrium with solid VP₂O₇ from Alexandria and solid Rb₂WO₂(P₂O₇) (structure by analogy). Where the energy is below zero, the defect would form until it had moved the Fermi level.", "At a charge of 0 the defect can capture a hole from the valence-band top, which frees 1.92 eV. Its luminescence isn't settled, since its levels aren't, so these numbers are only for information. The atoms then move, by 2.3 amu^½ Å in mass-weighted distance, and give 0.78 eV to phonons, so the emission peaks at 1.14 eV. Of that relaxation, 0.29 eV is the correction for the cell's size, mostly for the ions' polarisation beyond it. The motion and its forces are only those within the cell. By the forces that set off that motion, the phonons' mean energy is 104 meV, and so the Huang–Rhys factor is 7.5. That makes the band 0.67 eV wide at half its height in the cold, and 0.68 eV at 300 K. The two states' parabolas cross 0.41 eV up, which is the classical barrier to capture without light. Any error in HSE06's gap passes into these energies.", "At a charge of 0 and −1 at least one starting structure didn't settle, or rearranged the whole cell, and is left out. Where W has a partly filled d or f shell, its levels are less sure, since r²SCAN misplaces such a shell. At a charge of −1 the extra electrons spread widely from each of the search's usual starting structures that settled in PBEsol, whose conduction band lies too low. So four distorted starting structures were relaxed again at a k-point where that band lies 0.06 eV higher. None gave a settled structure with those electrons localised in the gap. A DX centre isn't ruled out.", "The remaining notes are on the crystal's structure and ground state.", "Learned potentials relaxed some other structures of this formula and put them higher, and DFT didn't calculate them, so one may still be lower."], "on_the_method": {"known_error": "Twenty donors' levels were 0.15 eV from measured ones on average, but the seven deeper than 0.1 eV were 0.4 off and the worst 1.4; formation energies were 0.5 eV off for Schottky and Frenkel pairs, nearly all in halides, and a like calculation of neutral oxygen vacancies was 0.8 eV off."}}, "run_times": {"this_property": ["Our DFT code, r²SCAN single point (48 atoms, 16 k-points): 8 s on 16 vCPUs (AMD EPYC).", "Our DFT code, HSE06 single point (48 atoms, 20 k-points): 4.3 min on 32 vCPUs (Intel Xeon).", "Our DFT code, r²SCAN single point with band energies (48 atoms, 30 k-points, bands at 4 k-points): 14 s on 16 vCPUs (AMD EPYC).", "Our DFT code, r²SCAN DFPT Γ-point phonons, permittivity and Born charges with their ground state (48 atoms, 30 k-points, further k-points of its own for the field's response): 4.4 min on 16 vCPUs (AMD EPYC).", "pydefect, finite-size charge corrections, 17 runs: 2 to 4 s each on 4 vCPUs, summing to 52 s.", "Its runs, timed or not, include those on the perfect crystal, and any on an element, but not those behind its hull of competing phases."]}}